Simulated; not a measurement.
{"material": "amorphous Ca₀.₆Hf₀.₄O₁.₄ on monolayer MoTe₂", "family": "amorphous insulators on monolayer channels", "design": {"channel": "MoTe2", "host": "Ca", "guest": "Hf", "share": 0.4, "nitrogen": 0}, "what": "one cell of amorphous Ca₀.₆Hf₀.₄O₁.₄", "formula": "Ca27Hf18O63", "method": "Quenched from the melt with the learned potential PET-MAD, which also gave the vibrations, and relaxed with its cell in r²SCAN (our DFT code). The gap with vibrations is from one snapshot, so its difference from the gap at rest is noisy. A gap is at Γ. It passes over one filled level for every 20 anions, and up to as many empty ones that are spread over fewer than ten atoms. The optical permittivity is from r²SCAN in VASP.", "check_against_measurements": {"summary": "This method failed its check, against 20 barriers for holes by photoemission on MoS₂ and WS₂ of one or more layers. A change of insulator was 1.31 eV off (root mean square), where 0.5 was allowed and predicting no change gives 1.28. The values were 1.0 eV off, and the worst, one each of TiO₂ and ZnO, 2.5 eV. Three changes of channel on silica were 0.95 eV off, against 0.57. Six conduction edges by internal photoemission were from 0.4 eV too low to 1.4 eV too high. These figures are from before hydrogen was tethered to the anions in the melt. The channel's gap, which the barrier for electrons subtracts, is unchecked, as are the density, the permittivity and the bonds.", "properties": {}}, "caveats": ["By our own rule, a cell is partly crystallised if its cations' strongest Bragg peak is over half a perfect crystal's. Glassy ones have 0.15 to 0.4 of it, and some lie between.", "The hybrid's gaps of these glasses can miss those of real films by about 2 eV either way. Silica's is 9.9 eV against a measured 8.9 (Afanas'ev and Stesmans, 2000)."], "quench_ps": 14.4, "partly_crystallised": false, "density_g_cm3": 5.633, "optical_permittivity_zz": 3.533, "gap_ev": {"r2scan": 4.168, "hse06": 5.17, "dielectric_dependent_pbe0": 6.211, "dielectric_dependent_pbe0_with_vibrations": 6.196}, "cations": {"Ca": {"anions_around": 5.778, "median_bond_angstrom": 2.357}, "Hf": {"anions_around": 5.833, "median_bond_angstrom": 2.081}}, "largest_force_left_ev_angstrom": 0.031, "structure_from_learned_potential": {"lattice_angstrom": [[11.702, 0.0, 0.0], [0.0, 11.702, 0.0], [0.0, 0.0, 11.702]], "sites_fractional": [["Hf", 0.7302, 0.3143, 0.6995], ["O", 0.2113, 0.9139, 0.2178], ["O", 0.9986, 0.132, 0.2085], ["Ca", 0.5879, 0.5733, 0.7096], ["Ca", 0.4823, 0.8501, 0.6759], ["Hf", 0.2544, 0.367, 0.8062], ["O", 0.2934, 0.4668, 0.2044], ["Ca", 0.1437, 0.5061, 0.3288], ["Ca", 0.6692, 0.4726, 0.162], ["O", 0.0506, 0.3681, 0.2299], ["Ca", 0.4894, 0.4534, 0.9457], ["O", 0.328, 0.9083, 0.4606], ["Hf", 0.094, 0.699, 0.933], ["Ca", 0.9685, 0.2487, 0.8431], ["Ca", 0.446, 0.3702, 0.5693], ["Ca", 0.1262, 0.2682, 0.5758], ["Hf", 0.9464, 0.7678, 0.4292], ["Hf", 0.4513, 0.1598, 0.7908], ["Ca", 0.402, 0.9504, 0.2665], ["O", 0.002, 0.8184, 0.0503], ["O", 0.772, 0.913, 0.9358], ["O", 0.7798, 0.1802, 0.5904], ["O", 0.5134, 0.3506, 0.2878], ["Ca", 0.3588, 0.2405, 0.325], ["O", 0.4696, 0.1879, 0.4782], ["O", 0.0854, 0.9415, 0.5497], ["Ca", 0.685, 0.5716, 0.4656], ["O", 0.0036, 0.8951, 0.3087], ["O", 0.0588, 0.8331, 0.8284], ["O", 0.5689, 0.2149, 0.6833], ["O", 0.3045, 0.0342, 0.9774], ["O", 0.9993, 0.6802, 0.5636], ["O", 0.5423, 0.8429, 0.3366], ["O", 0.9984, 0.1548, 0.4486], ["Ca", 0.6509, 0.7326, 0.9354], ["O", 0.6018, 0.9848, 0.5968], ["O", 0.0486, 0.1421, 0.6936], ["O", 0.6449, 0.4231, 0.5939], ["O", 0.6569, 0.3913, 0.851], ["Ca", 0.182, 0.0886, 0.8234], ["O", 0.6027, 0.5906, 0.3019], ["Hf", 0.6929, 0.2448, 0.9651], ["O", 0.4854, 0.6431, 0.8602], ["Hf", 0.389, 0.891, 0.9428], ["Ca", 0.1344, 0.0524, 0.0972], ["Hf", 0.1054, 0.2219, 0.3111], ["O", 0.1461, 0.6516, 0.0959], ["Hf", 0.1015, 0.7745, 0.2099], ["O", 0.8691, 0.4033, 0.7462], ["Ca", 0.3963, 0.1891, 0.0599], ["O", 0.684, 0.1084, 0.3625], ["O", 0.8605, 0.9286, 0.4858], ["Ca", 0.8942, 0.2836, 0.1579], ["O", 0.4548, 0.8482, 0.092], ["O", 0.578, 0.7088, 0.5699], ["Hf", 0.5508, 0.7313, 0.213], ["O", 0.399, 0.5153, 0.4468], ["O", 0.2251, 0.1013, 0.3892], ["O", 0.154, 0.6341, 0.7809], ["O", 0.3672, 0.0134, 0.7469], ["O", 0.7419, 0.6222, 0.8043], ["O", 0.3858, 0.681, 0.2637], ["Ca", 0.6767, 0.8478, 0.4714], ["O", 0.1949, 0.3357, 0.4121], ["O", 0.6829, 0.7987, 0.1282], ["O", 0.2836, 0.4961, 0.9292], ["O", 0.8391, 0.3442, 0.9879], ["O", 0.2801, 0.7592, 0.9229], ["Ca", 0.3329, 0.6349, 0.0769], ["Ca", 0.1377, 0.783, 0.6529], ["Ca", 0.1758, 0.3824, 0.0791], ["Hf", 0.9476, 0.0478, 0.5897], ["O", 0.5657, 0.1178, 0.9172], ["O", 0.7502, 0.334, 0.2627], ["Ca", 0.8766, 0.0466, 0.3262], ["Hf", 0.6262, 0.131, 0.5219], ["O", 0.23, 0.2107, 0.177], ["Ca", 0.3882, 0.7169, 0.4602], ["O", 0.5752, 0.3162, 0.071], ["Ca", 0.8493, 0.7139, 0.1439], ["O", 0.5371, 0.8847, 0.8604], ["O", 0.3313, 0.7325, 0.6587], ["O", 0.8841, 0.9748, 0.7354], ["Ca", 0.6382, 0.9759, 0.0628], ["Hf", 0.9358, 0.931, 0.8951], ["O", 0.7928, 0.7135, 0.4018], ["Ca", 0.3354, 0.0743, 0.5557], ["O", 0.4871, 0.1119, 0.2052], ["O", 0.0191, 0.0679, 0.9383], ["Hf", 0.8152, 0.505, 0.8989], ["O", 0.3831, 0.4759, 0.7223], ["O", 0.3963, 0.2836, 0.8918], ["O", 0.1614, 0.7544, 0.3811], ["O", 0.3072, 0.2335, 0.6885], ["Hf", 0.3284, 0.6261, 0.7907], ["O", 0.7739, 0.1885, 0.8228], ["O", 0.156, 0.2736, 0.9127], ["O", 0.762, 0.5821, 0.0399], ["Ca", 0.0022, 0.5441, 0.7024], ["Hf", 0.626, 0.2212, 0.2374], ["Ca", 0.6988, 0.0123, 0.781], ["O", 0.9837, 0.6679, 0.2793], ["O", 0.5097, 0.5716, 0.105], ["O", 0.1236, 0.4001, 0.7052], ["Hf", 0.4371, 0.5076, 0.2854], ["O", 0.9714, 0.5813, 0.9069], ["O", 0.7302, 0.1474, 0.1078], ["Hf", 0.1703, 0.9332, 0.3974]]}, "structure_after_r2scan": {"lattice_angstrom": [[11.858, -0.141, -0.064], [-0.141, 11.275, -0.078], [-0.064, -0.078, 11.696]], "sites_fractional": [["Hf", 0.7291, 0.2994, 0.7157], ["O", 0.1996, 0.9243, 0.2101], ["O", 0.9863, 0.1507, 0.2106], ["Ca", 0.6172, 0.563, 0.693], ["Ca", 0.4998, 0.8196, 0.6885], ["Hf", 0.2504, 0.3529, 0.8196], ["O", 0.35, 0.4383, 0.147], ["Ca", 0.142, 0.5285, 0.3936], ["Ca", 0.6903, 0.5093, 0.1455], ["O", 0.0523, 0.3931, 0.2554], ["Ca", 0.4944, 0.4659, 0.9451], ["O", 0.3051, 0.9022, 0.4471], ["Hf", 0.1141, 0.7015, 0.9161], ["Ca", 0.9833, 0.2426, 0.8381], ["Ca", 0.4454, 0.3868, 0.5429], ["Ca", 0.1385, 0.232, 0.585], ["Hf", 0.9451, 0.7531, 0.4182], ["Hf", 0.4447, 0.1497, 0.8143], ["Ca", 0.391, 0.9592, 0.2617], ["O", 0.0206, 0.8175, 0.0265], ["O", 0.7902, 0.9, 0.9596], ["O", 0.7767, 0.1534, 0.612], ["O", 0.5143, 0.3627, 0.3448], ["Ca", 0.3494, 0.2379, 0.3475], ["O", 0.4597, 0.1805, 0.5008], ["O", 0.0537, 0.9065, 0.5256], ["Ca", 0.6995, 0.5038, 0.4264], ["O", 0.9945, 0.8945, 0.2906], ["O", 0.0815, 0.8452, 0.8116], ["O", 0.5734, 0.1826, 0.7093], ["O", 0.3208, 0.0562, 0.967], ["O", 0.0285, 0.6386, 0.5267], ["O", 0.5204, 0.8468, 0.3468], ["O", 0.984, 0.1479, 0.4521], ["Ca", 0.6515, 0.7281, 0.9288], ["O", 0.5919, 0.965, 0.5863], ["O", 0.0436, 0.1057, 0.6918], ["O", 0.6462, 0.3899, 0.5903], ["O", 0.6556, 0.3943, 0.8539], ["Ca", 0.1792, 0.0426, 0.815], ["O", 0.5946, 0.5973, 0.292], ["Hf", 0.6891, 0.259, 0.9827], ["O", 0.494, 0.6421, 0.8179], ["Hf", 0.401, 0.9052, 0.9352], ["Ca", 0.1216, 0.0753, 0.0952], ["Hf", 0.0956, 0.2352, 0.3238], ["O", 0.1581, 0.6421, 0.0827], ["Hf", 0.0987, 0.7657, 0.1965], ["O", 0.8671, 0.3983, 0.7515], ["Ca", 0.379, 0.2301, 0.0777], ["O", 0.6788, 0.1332, 0.3736], ["O", 0.8437, 0.916, 0.4677], ["Ca", 0.8878, 0.3153, 0.1823], ["O", 0.4652, 0.8715, 0.0936], ["O", 0.5628, 0.6826, 0.5593], ["Hf", 0.552, 0.7514, 0.2082], ["O", 0.3513, 0.5194, 0.4182], ["O", 0.2105, 0.107, 0.4168], ["O", 0.1598, 0.6301, 0.7605], ["O", 0.38, 0.981, 0.7624], ["O", 0.7554, 0.632, 0.7968], ["O", 0.3873, 0.6789, 0.2427], ["Ca", 0.6721, 0.8142, 0.4646], ["O", 0.1861, 0.3408, 0.4376], ["O", 0.6952, 0.8435, 0.1842], ["O", 0.2904, 0.5092, 0.9122], ["O", 0.8237, 0.3767, 0.0148], ["O", 0.2937, 0.7666, 0.9125], ["Ca", 0.3463, 0.6429, 0.06], ["Ca", 0.1457, 0.772, 0.6289], ["Ca", 0.1659, 0.4167, 0.096], ["Hf", 0.927, 0.0312, 0.5826], ["O", 0.5636, 0.1275, 0.9415], ["O", 0.7408, 0.3761, 0.2811], ["Ca", 0.8601, 0.0429, 0.3136], ["Hf", 0.6172, 0.1245, 0.5322], ["O", 0.2182, 0.2182, 0.202], ["Ca", 0.3922, 0.7239, 0.4493], ["O", 0.5783, 0.3448, 0.0911], ["Ca", 0.8529, 0.777, 0.12], ["O", 0.5573, 0.8906, 0.8709], ["O", 0.3322, 0.734, 0.6405], ["O", 0.8667, 0.9485, 0.7297], ["Ca", 0.6449, 0.9864, 0.0634], ["Hf", 0.9401, 0.9199, 0.8829], ["O", 0.8017, 0.6712, 0.4357], ["Ca", 0.3478, 0.0426, 0.5709], ["O", 0.472, 0.1438, 0.2236], ["O", 0.0188, 0.0641, 0.9302], ["Hf", 0.8301, 0.5193, 0.8969], ["O", 0.3558, 0.4549, 0.6973], ["O", 0.4026, 0.2961, 0.896], ["O", 0.1537, 0.7421, 0.3578], ["O", 0.2923, 0.1943, 0.7205], ["Hf", 0.3324, 0.614, 0.7645], ["O", 0.7789, 0.188, 0.8505], ["O", 0.1582, 0.2824, 0.9462], ["O", 0.7832, 0.6211, 0.0273], ["Ca", 0.0112, 0.523, 0.6898], ["Hf", 0.6176, 0.2454, 0.254], ["Ca", 0.6977, 0.0145, 0.7829], ["O", 0.9609, 0.676, 0.2537], ["O", 0.5427, 0.6245, 0.0669], ["O", 0.1096, 0.3623, 0.7246], ["Hf", 0.4365, 0.5098, 0.2775], ["O", 0.9883, 0.5795, 0.8908], ["O", 0.7259, 0.1671, 0.1296], ["Hf", 0.1528, 0.9385, 0.3859]]}, "run_times": ["r²SCAN and HSE06 on the channel in our DFT code, 2 runs (3 to 12 atoms): 17 to 235 s each on 16 vCPUs (AMD EPYC, Intel Xeon).", "melt, quench and vibrations of the glass with PET-MAD, 6 runs (108 atoms): 1,564 to 2,542 s each on 4 vCPUs (AMD EPYC).", "r²SCAN relaxation of the glass in our DFT code, 6 runs (108 atoms): 190 to 633 s each on 16 vCPUs (AMD EPYC, Intel Xeon).", "levels of the glass in our DFT code, once with HSE06 and twice with dielectric-dependent PBE0, 6 runs (108 atoms): 453 to 905 s each on 16 vCPUs (AMD EPYC, Intel Xeon).", "melt and quench of the film with PET-MAD, 16 runs (156 atoms): 2,237 to 2,769 s each on 4 vCPUs (AMD EPYC).", "relaxation of the sheet on the film with PET-MAD and D3, 16 runs (192 atoms): 594 to 1,136 s each on 4 vCPUs (AMD EPYC).", "r²SCAN+rVV10 relaxation of the stack in our DFT code, 16 runs (192 atoms): 153 to 518 s each on 16 vCPUs (AMD EPYC, Intel Xeon)."]}